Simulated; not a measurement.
{"material": "Pca2₁ ZrO₂(100) on Im-3m Ta(100)", "what": "A dielectric film's permittivity, and the inverse capacitance of its ideal interface, calculated in r²SCAN+rVV10", "check_against_measurements": "The interface capacitance from this method failed its check against measurements, so it is only an ideal, abrupt interface's and shouldn't be taken for a real device's. On six measured capacitors it did worse than guessing, being about 60 m²/F too low for two of amorphous Al₂O₃, for which sapphire stood in, and from 7 too low to 9 too high for the others. The permittivities were far better than guessing, but also missed the bars that were set beforehand: the static one through a few crystals with soft modes, and the electronic one narrowly.", "cell": {"method": "Both lattices are from r²SCAN+rVV10 in VASP, and the electrode is strained to fit the film. This is the pair's smallest fit, whose faces needn't be those that would grow. The learned potential PET-MAD, with D3's dispersion, relaxed 32 placings and chose the endings and how the two lie. r²SCAN+rVV10 in our DFT code then relaxed the stack to 0.01 eV/Å, within any symmetry that it nearly had, and with the electrode's last 3 Å held where that potential left it. The DFT runs have no spin. It wasn't searched for unstable modes, and nothing tests whether the two would react.", "film": {"bulk_lattice_lengths_A": [5.272, 5.064, 5.085], "atoms": 108, "thickness_between_outer_atoms_A": 23.3, "plane_at_the_interface_before_relaxing": "2 O"}, "electrode": {"bulk_lattice_lengths_A": [3.294, 3.294, 3.294], "atoms": 30, "thickness_between_outer_atoms_A": 8.4, "plane_at_the_interface_before_relaxing": "5 Ta", "strain_in_the_plane": "−2.4% and −2.8%"}, "shortest_distance_across": "1.99 Å, from the electrode's Ta to the film's O"}, "definitions": "The permittivity is along the film's normal. For a film of thickness t, 1/C per area is t/(ε ε₀) plus this one interface's inverse capacitance, and a capacitor's other interface adds its own. t counts from where the film would begin if all its atoms had the density of its middle, and each Å by which that plane is moved into the film adds 11.29/ε m²/F. A negative value only means that the film acts thinner than t. The added oxide thickness is the same quantity in Å of SiO₂. The electrode's imperfect screening is included. A small part of that, the Fermi level's rise within its bands, was worked out from its levels outside the program. Here t counts from 1.28 Å above the electrode's highest atom. Our DFT code's own output counts t from the input's dielectric_boundary, midway between the two sides, and lacks that small part, so it prints another value.", "with_relaxed_ions": {"method": "r²SCAN+rVV10, on 4×4 k-points with 0.15 eV of Gaussian smearing. A charged sheet over the film draws in 3×10¹² electrons per cm², and the values come from a straight line through the potential's change in the film. The ions relax in its field, at 0 K, with the film free along its normal and in shear but clamped in its plane. Constant forces cancel those that the first relaxation left.", "program": "Our DFT code (PAW, 500 eV)", "known_error": "The permittivity was a median of 4% from measurements at room temperature, on 39 crystals, but four of the five measured above 30 came out 18 to 110% too high. The inverse capacitance failed its check, and in trials on about 40 stacks a thicker film, a tighter relaxation or an electrode's finer k-mesh moved it by up to 0.8 m²/F, but for one that then fell into another structure.", "warnings": ["Some of these results are doubtful; see the notes after them."], "errors_from_the_lines_bend_and_any_leak_alone": {"permittivity": 0.3, "inverse_capacitance_m2_per_F": 0.09}, "static_permittivity": 21.1, "inverse_interface_capacitance_m2_per_F": -0.4, "added_oxide_thickness_A": -0.1, "notes_on_the_results": {"warnings": ["The gate stack's results may be inaccurate because the permittivity varies by 1.4% near the middle of the film. Use a thicker film of one material."]}}, "with_frozen_ions": {"method": "r²SCAN+rVV10, on 4×4 k-points with 0.15 eV of Gaussian smearing. A charged sheet over the film draws in 3×10¹² electrons per cm², and the values come from a straight line through the potential's change in the film. The ions are frozen.", "program": "Our DFT code (PAW, 500 eV)", "known_error": "The permittivity was 5% too high on average, against 36 measured crystals. This inverse capacitance wasn't compared with measurements. A k-mesh twice as fine moved it by up to 0.3 m²/F on ten electrodes. VASP repeated it within 0.5 on five of the six stacks that had a value in both codes.", "errors_from_the_lines_bend_and_any_leak_alone": {"permittivity": 0.03, "inverse_capacitance_m2_per_F": 0.2}, "electronic_permittivity": 4.91, "inverse_interface_capacitance_m2_per_F": -2.3, "added_oxide_thickness_A": -0.8}, "bulk_crystal": {"method": "The dielectric response of the film's bulk crystal in r²SCAN+rVV10, along the film's normal, at 0 K and in a fixed cell", "program": "our DFT code", "known_error": "Against measurements, the electronic value was 5% too high on average (41 crystals). The static one was a median of 5% off (43), but up to 60% too high where a mode is soft, and over three times too high in rutile.", "pressure_at_this_lattice_GPa": -0.3, "static_permittivity": 21.5, "electronic_permittivity": 4.96}, "structure": {"about": "As relaxed above. The first 108 atoms are the film's.", "cell_in_the_plane_A": [[5.064, 5.085], [-5.064, 5.085]], "symbols": "O O Zr Zr O O O O Zr Zr O O O O Zr Zr O O O O Zr Zr O O O O Zr Zr O O O O Zr Zr O O O O Zr Zr O O O O Zr Zr O O O O Zr Zr O O O O Zr Zr O O O O Zr Zr O O O O Zr Zr O O O O Zr Zr O O O O Zr Zr O O O O Zr Zr O O O O Zr Zr O O O O Zr Zr O O O O Zr Zr O O Ta Ta Ta Ta Ta Ta Ta Ta Ta Ta Ta Ta Ta Ta Ta Ta Ta Ta Ta Ta Ta Ta Ta Ta Ta Ta Ta Ta Ta Ta", "positions_A": "0.01 8.99 39.18; -2.57 6.30 39.01; 1.21 2.63 38.24; -1.25 5.11 38.09; 2.71 3.58 37.37; 0.07 1.35 37.15; 0.08 3.88 36.58; -2.33 6.05 36.28; -1.23 7.70 35.64; -3.88 5.14 35.37; 2.22 3.43 34.74; -0.17 6.42 34.37; -0.19 8.96 34.00; -2.86 5.94 33.59; 1.17 2.62 33.00; -1.21 5.15 32.70; 2.83 3.37 32.11; 0.15 1.33 31.67; 0.15 3.87 31.39; -2.23 5.89 30.92; -1.21 7.70 30.36; -3.90 5.15 30.05; 2.17 3.34 29.49; -0.21 6.41 29.01; -0.21 8.96 28.77; -2.90 5.88 28.28; 1.16 2.61 27.72; -1.21 5.15 27.41; 2.85 3.33 26.85; 0.16 1.33 26.36; 0.16 3.87 26.13; -2.21 5.87 25.63; -1.21 7.69 25.09; -3.91 5.15 24.77; 2.17 3.33 24.21; -0.20 6.41 23.73; -0.22 8.95 23.49; -2.89 5.88 22.99; 1.16 2.60 22.45; -1.21 5.15 22.13; 2.84 3.32 21.53; 0.14 1.32 21.13; 0.20 3.86 20.84; -2.23 5.85 20.29; -1.13 7.66 19.84; -3.93 5.13 19.41; 2.36 3.37 18.76; -0.15 6.33 18.50; -0.17 8.85 18.22; -3.08 5.72 17.46; 0.07 2.20 16.78; -1.27 5.25 16.94; 1.73 2.97 15.88; 4.47 5.47 16.12; 0.01 3.91 39.18; 2.50 6.30 39.01; 1.21 7.71 38.24; 3.82 5.11 38.09; -2.36 3.58 37.37; 0.08 6.43 37.15; 0.08 8.96 36.58; 2.74 6.05 36.28; -1.23 2.61 35.64; 1.19 5.14 35.37; -2.85 3.43 34.74; -0.17 1.33 34.37; -0.19 3.87 34.00; 2.21 5.94 33.59; 1.17 7.70 33.00; 3.85 5.15 32.70; -2.23 3.37 32.11; 0.15 6.41 31.67; 0.15 8.95 31.39; 2.84 5.89 30.92; -1.21 2.61 30.36; 1.16 5.15 30.05; -2.90 3.34 29.49; -0.21 1.33 29.01; -0.21 3.87 28.77; 2.17 5.88 28.28; 1.16 7.69 27.72; 3.86 5.15 27.41; -2.21 3.33 26.86; 0.16 6.41 26.36; 0.16 8.96 26.14; 2.85 5.87 25.64; -1.21 2.61 25.09; 1.16 5.15 24.77; -2.91 3.33 24.23; -0.20 1.33 23.73; -0.21 3.87 23.49; 2.17 5.87 23.00; 1.16 7.69 22.45; 3.85 5.14 22.12; -2.20 3.33 21.60; 0.14 6.40 21.12; 0.20 8.96 20.86; 2.80 5.88 20.34; -1.20 2.61 19.85; 1.20 5.03 19.43; -2.86 3.31 18.90; -0.24 1.32 18.60; -0.25 3.84 18.18; 2.03 5.66 17.47; 1.27 7.55 17.20; 3.24 4.04 16.93; -1.86 3.15 16.38; -0.68 7.26 16.21; -4.06 4.40 6.00; -3.04 6.43 7.52; -4.06 4.40 9.20; -3.05 6.43 10.98; -4.09 4.41 12.58; -3.07 6.40 14.25; 3.03 3.38 6.00; 4.05 5.41 7.52; 3.03 3.37 9.20; 4.04 5.43 10.95; 3.05 3.35 12.59; 4.02 5.45 14.19; 2.02 6.43 6.00; -2.03 3.38 7.52; 2.02 6.43 9.20; -2.03 3.39 10.96; 2.00 6.43 12.58; -2.30 3.33 14.40; -1.02 5.41 6.00; -0.01 7.45 7.52; -1.02 5.40 9.20; -0.01 7.42 10.94; -1.02 5.37 12.73; 0.03 7.40 14.30; 0.00 2.36 6.00; 1.01 4.39 7.52; 0.00 2.37 9.20; 0.99 4.40 10.97; -0.03 2.42 12.71; 1.28 4.34 14.34"}, "run_times": ["structure search with the learned potential PET-MAD and D3 (138 atoms): 290 s on 16 vCPUs (AMD EPYC).", "r²SCAN+rVV10 relaxation of the stack in our DFT code (138 atoms): 733 s on 16 vCPUs (AMD EPYC).", "r²SCAN+rVV10 gating of the stack with frozen ions in our DFT code (138 atoms): 647 s on 32 vCPUs (AMD EPYC).", "r²SCAN+rVV10 gating of the stack with relaxed ions in our DFT code (138 atoms): 2,262 s on 60 vCPUs (Intel Xeon).", "r²SCAN+rVV10 dielectric response of the bulk crystal in our DFT code (12 atoms): 41 s on 16 vCPUs (AMD EPYC)."]}